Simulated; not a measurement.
{"formula": "La2MnRh3Sn4", "space_group": "P-4m2", "property": "relaxed structure and formation energy", "method": {"name": "r²SCAN", "program": "dft", "known_error": "On magnetic metals in our tests, it missed measured formation enthalpies by 0.08 eV per atom and volumes by 2% on average. Its competing phases and elements may have used any of our builds. Put on one zero, their energies agreed within 0.13 meV per atom in nine of ten, but about one magnetic run in fifty ended in another state."}, "notes": ["A learned potential took the relaxation's first steps, and DFT finished it. No distortion of lower symmetry was looked for, except any that an order of spins or orbitals brings, so the crystal may be unstable against one.", "The values with spin–orbit coupling rest on a further run, with no atom moved and the spins started along c. All the others leave it out.", "The hull is built from a list of measured and predicted phases of these elements, in the same method. Most of those were relaxed by a learned potential and then loosely by DFT, which in a few left the potential's cell as it was.", "In our tests the cohesive energies of 22 transition metals missed by 0.4 eV per atom on average, and a compound carries its elements' errors in proportion.", "The states at the Fermi level are averaged over about 0.1 eV.", "A label such as Rh1 counts that element's sites, in the structure's order.", "Our list of phases has no other structure of this formula, so none was compared.", "r²SCAN puts grey tin, the reference for Sn, about 0.1 eV per atom too far below white tin, the metal (against the real difference in Mehl et al., arXiv:2010.07168). So a metal's formation energy can be about 0.1 eV too high for each Sn atom, as our fit to measured intermetallics also finds, with a wide scatter. That changes its energy above the hull only where elemental Sn is a competing phase.", "r²SCAN can give a metal moments that are too large, or that the real one lacks, and can choose the wrong order."], "structure": {"cell": {"a": 4.485, "c": 11.087}, "sites": [["La", "2g", 0, 0.5, 0.2543], ["Mn", "1a", 0, 0, 0], ["Rh", "1b", 0.5, 0.5, 0], ["Rh", "2g", 0, 0.5, 0.6271], ["Sn", "1c", 0.5, 0.5, 0.5], ["Sn", "1d", 0, 0, 0.5], ["Sn", "2g", 0, 0.5, 0.8627]], "relaxed_in": "r²SCAN", "before_relaxation": {"source": "a calculated one from the Alexandria database", "space_group": "P-4m2", "cell": {"a": 4.509, "c": 11.047}, "sites": [["La", "2g", 0, 0.5, 0.2518], ["Mn", "1a", 0, 0, 0], ["Rh", "1b", 0.5, 0.5, 0], ["Rh", "2g", 0, 0.5, 0.6295], ["Sn", "1c", 0.5, 0.5, 0.5], ["Sn", "1d", 0, 0, 0.5], ["Sn", "2g", 0, 0.5, 0.8667]]}}, "values": {"formation_energy_eV_per_atom": -0.72, "energy_above_hull_meV_per_atom": 55, "cohesive_energy_eV_per_atom": 4.77, "band_gap_eV": 0.0, "states_at_fermi_level_per_eV_per_atom": 0.59, "unenhanced_sommerfeld_coefficient_mJ_per_K2_per_mol_of_atoms": 1.4, "density_g_per_cm3": 8.31, "volume_Å3_per_atom": 22.3, "magnetic_order": "antiferromagnetic", "kind_of_order_is_decided_in_this_method": true, "net_moment_μB_per_formula_unit": 0.0, "formation_energy_with_spin_orbit_eV_per_atom": -0.719, "band_gap_with_spin_orbit_eV": 0.0, "states_at_fermi_level_with_spin_orbit_per_eV_per_atom": 0.59, "dimensions_of_bonding": 3, "is_polar": false, "nearest_neighbours_Å": {"Rh–Sn": 2.61, "Mn–Sn": 2.71, "La–Sn": 3.43}, "neighbours": {"La": "8 Sn (4 at 3.43 and 4 at 3.53 Å), 6 Rh (4 at 3.43 and 2 at 3.60 Å) and 2 Mn at 3.60 Å", "Mn": "4 Sn at 2.71 Å, 4 Rh at 3.17 Å and 4 La at 3.60 Å", "Rh1": "4 Sn at 2.71 Å, 4 Mn at 3.17 Å and 4 La at 3.60 Å", "Rh2": "5 Sn (1 at 2.61 and 4 at 2.65 Å) and 4 La at 3.43 Å", "Sn1 and Sn2": "4 Rh at 2.65 Å, 4 Sn at 3.17 Å and 4 La at 3.53 Å [distorted cuboctahedron]", "Sn3": "3 Rh (1 at 2.61 and 2 at 2.71 Å), 2 Mn at 2.71 Å and 4 La at 3.43 Å"}, "lowest_mixture_of_other_formulas": [{"formula": "LaRhSn2", "space_group": "Cmcm", "share_of_atoms": 0.667, "formation_energy_eV_per_atom": -0.844, "structure_is_from": "the Materials Project"}, {"formula": "Rh2MnSn", "space_group": "Fm-3m", "share_of_atoms": 0.133, "formation_energy_eV_per_atom": -0.597, "structure_is_from": "the Materials Project"}, {"formula": "Mn2Rh", "space_group": "Cmcm", "share_of_atoms": 0.1, "formation_energy_eV_per_atom": -0.39, "structure_is_from": "Alexandria"}, {"formula": "LaRhSn", "space_group": "P-62m", "share_of_atoms": 0.1, "formation_energy_eV_per_atom": -0.937, "structure_is_from": "the Materials Project"}], "energy_above_that_mixture_meV_per_atom": 55}, "notes_on_the_results": {"notes": ["The formation energy is relative to double hcp La, antiferromagnetic δ-Mn (lower in r²SCAN than its usual form), fcc Rh and grey Sn."]}, "run_times": {"relaxation_and_ground_state": ["The learned potential PET-OMat, first guess at the structure, which DFT may not use (10 atoms): 14 s on 4 vCPUs (AMD EPYC).", "r²SCAN single point, 5 runs (10 atoms, spin-polarised): from 30 s (50 k-points) to 52 s (256 k-points, light settings) on 4 vCPUs (Intel Xeon), summing to 3.6 min.", "r²SCAN single point, 8 runs (spin-polarised): from 16 s (20 atoms, 100 k-points, light settings) to 49 s (20 atoms, 108 k-points, light settings) on 16 vCPUs, summing to 3.8 min.", "r²SCAN relaxation, 2 runs (spin-polarised): 13 s (10 atoms, 196 k-points, 5 steps) and 46 s (20 atoms, 112 k-points, 4 steps) on 16 vCPUs (AMD EPYC).", "r²SCAN single point with band energies (20 atoms, 216 k-points, bands at 122 k-points, spin-polarised): 1.8 min on 16 vCPUs (AMD EPYC).", "r²SCAN single point with density of states (20 atoms, 56 k-points, 448-point k-mesh for the density of states, spin-polarised): 72 s on 16 vCPUs (Intel Xeon).", "r²SCAN+SOC single point with density of states (20 atoms, 56 k-points, 448-point k-mesh for the density of states): 88 s on 16 vCPUs (AMD EPYC).", "Together these used 2.7 vCPU-hours."]}}